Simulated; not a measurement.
{"formula": "MgMn5Se6", "space_group": "C2/m", "property": "lattice thermal conductivity", "of": {"temperature_K": 300}, "method": {"name": "the phonons' Boltzmann equation with three-phonon, four-phonon and isotope scattering but none by spins, and wave-like tunnelling between branches, on forces from r²SCAN", "program": "The DFT code, phono3py 4.13 and FourPhonon 1.3, with our own scripts for the force constants", "known_error": "In our test of r²SCAN near 300 K on 44 crystals that are bonded in three dimensions, it lay typically 13% above single crystals' measured values and 50% above polycrystals', and one in ten was off by a factor of 2. None of those was a metal or a magnet, or held hydrogen."}, "notes": ["The crystal is taken as perfectly ordered, and any mixing of its elements on one kind of site, as in a solid solution, would usually lower the conductivity, and greatly if their masses differ widely.", "The conductivity is a mean over directions, for the perfect lattice as it is at 0 K, whether or not that survives to this temperature.", "The force constants were fitted to the forces in 58 randomly displaced supercells, with Born charges found by perturbation theory with PBEsol+U, on the crystal as relaxed in that, with a U of 3.9 eV on Mn.", "The strongest bonds set the cubic forces' share, which says little of a loosely held atom.", "The carriers' medians are weighted by the heat that each mode carries, and that of the free path needn't be the product of the other two. These medians follow whichever modes still carry the heat, so more scattering can raise them.", "Branches are counted from the lowest at each wavevector.", "The phonons' mesh has 810 wavevectors, and a listed mode's share of the heat is that of all its equivalent wavevectors together. The modes nearest Γ also stand for the longer waves that the mesh misses, so their shares, and those of the lowest frequencies, depend on the mesh. The four-phonon rates are sampled at random, so the lifetime and share of a mode that is scattered mostly that way can be far off.", "Tunnelling between branches is in the conductivity, and is left out of the shares of the heat and of the medians.", "This cell is nearly made up of copies of a smaller one, whose branches it folds together, so tunnelling's share isn't settled. In our test, on structures that a learned potential relaxed and with its forces, practically pure MgO, Si and AlN in cells of 16 to 64 atoms got 11 to 25% less conductivity than in their own cells, and up to 22% of it counted as tunnelling, against under 1%.", "An element's sites are numbered in the order in which the structure lists them.", "The heat capacity and the diffusivity too are the vibrations' alone.", "Wavevectors q are in the reciprocal axes of the conventional cell. After ≡ comes the shortest equivalent one.", "The remaining notes are on the crystal's structure and ground state.", "r²SCAN can choose the wrong magnetic order, or give one to a crystal that really has none."], "caution": "The crystal's structure or ground state is in some doubt; see the notes after the results.", "values": {"conductivity_W_per_m_K": 3.2, "conductivity_by_axis_W_per_m_K": {"a": 3.5, "b": 2.9, "c": 3.4}, "principal_conductivities_W_per_m_K": [2.9, 3.2, 3.5], "isotopically_pure_conductivity_W_per_m_K": 3.2, "conductivity_in_100_nm_grains_W_per_m_K": 2.2, "conductivity_by_axis_within_one_100_nm_grain_W_per_m_K": {"a": 2.3, "b": 2.1, "c": 2.3}, "frequency_below_which_heat_is_carried_in_100_nm_grains_cm-1": {"50%": 68, "90%": 132}, "percent_of_heat_by_the_lowest_three_branches_in_100_nm_grains": 56, "lattice_thermal_diffusivity_mm2_per_s": 1.6, "isochoric_heat_capacity_MJ_per_m3_K": 1.99, "heat_carriers": {"median_free_path_nm": 25, "median_speed_km_per_s": 2.5, "median_lifetime_ps": 8.9, "percent_of_heat_capacity_that_carries_half_the_heat": 0.61}, "frequency_below_which_heat_is_carried_cm-1": {"50%": 46, "90%": 119}, "percent_of_heat_by_frequency_cm-1": {"0 to 20": 16, "20 to 40": 28, "40 to 60": 17, "60 to 80": 13, "80 to 100": 10, "100 to 120": 7, "120 to 140": 5, "over 140": 5}, "percent_of_heat_by_branch": {"1": 35, "2": 16, "3": 20, "4": 2, "5": 3, "6": 2, "7 to 36": 22}, "modes_that_carry_the_most_heat": [{"branch": 2, "at": "q = (1/9, 0, −1/9)", "equivalent_wavevectors": 2, "frequency_cm-1": 18, "speed_km_per_s": 2.6, "lifetime_ps": 280, "percent_of_heat": 5.4}, {"branch": 1, "at": "q = (1/9, 0, −1/9)", "equivalent_wavevectors": 2, "frequency_cm-1": 18, "speed_km_per_s": 2.5, "lifetime_ps": 270, "percent_of_heat": 4.9}, {"branch": 1, "at": "q = (0, 1/5, 0)", "equivalent_wavevectors": 2, "frequency_cm-1": 15, "speed_km_per_s": 2.6, "lifetime_ps": 230, "percent_of_heat": 4.4}, {"branch": 3, "at": "q = (0, 0, 1/9)", "equivalent_wavevectors": 2, "frequency_cm-1": 29, "speed_km_per_s": 4.8, "lifetime_ps": 62, "percent_of_heat": 4.1}, {"branch": 3, "at": "q = (1/9, 0, 0)", "equivalent_wavevectors": 2, "frequency_cm-1": 29, "speed_km_per_s": 4.8, "lifetime_ps": 58, "percent_of_heat": 3.7}, {"branch": 1, "at": "q = (1/9, 1/5, 0)", "equivalent_wavevectors": 4, "frequency_cm-1": 22, "speed_km_per_s": 2.5, "lifetime_ps": 110, "percent_of_heat": 3.5}, {"branch": 1, "at": "q = (1/9, 0, 1/9)", "equivalent_wavevectors": 2, "frequency_cm-1": 27, "speed_km_per_s": 2.7, "lifetime_ps": 120, "percent_of_heat": 1.9}, {"branch": 3, "at": "q = (0, 1/5, 0)", "equivalent_wavevectors": 2, "frequency_cm-1": 28, "speed_km_per_s": 4.8, "lifetime_ps": 23, "percent_of_heat": 1.5}], "heat_capacity_weighted_anharmonic_linewidth_percent_of_frequency": 3.7, "cubic_forces_at_classical_thermal_displacements_percent_of_harmonic": 24, "four_phonon_percent_of_heat_carrying_phonons_scattering": 18, "tunnelling_percent_of_conductivity": null}, "structure": {"cell": {"a": 6.657, "b": 11.522, "c": 6.656, "beta": 109.42}, "sites": [["Mg", "2a", 0, 0, 0], ["Mn", "2d", 0, 0.5, 0.5], ["Mn", "4g", 0, 0.3337, 0], ["Mn", "4h", 0, 0.1671, 0.5], ["Se", "4i", 0.2509, 0, 0.7484], ["Se", "8j", 0.2496, 0.3327, 0.7501]], "relaxed_in": "r²SCAN", "starting_structure": "a calculated one from the Alexandria database"}, "ground_state": {"method": "r²SCAN", "program": "dft", "energy_above_hull_meV_per_atom": 39, "magnetic_order": "antiferromagnetic"}, "notes_on_the_results": {"notes": ["The direction of the lowest principal value lies along b.", "The forces are those of the antiferromagnetic state that was calculated, at 0 K. Its spins then have less symmetry than the crystal, so the fit averages the force constants over their domains, and misses the harmonic forces by 3.8%. Heat that the spins carry is left out, and so is their scattering of phonons. That scattering would lower the lattice's part, above all where the spins are disordered. In our test at 300 K, MnF₂, MnO and MnTe, and NiO and Fe₂O₃ with a U, came out at 0.7 to 1.4 times their measured conductivities, but Cr₂O₃ at 3.4 times.", "The conductivity would be 23% higher without four-phonon scattering, and 1% higher in the relaxation-time approximation.", "Our own correction for the longest sound waves, which phono3py's mesh samples poorly, gives 12% of the conductivity.", "The grains' walls are taken to scatter every phonon. The conductivity in grains includes 0.53 W/(m K) of tunnelling, which was calculated again with the walls' scattering added to the modes' widths. The values by axis within one grain include tunnelling.", "Tunnelling isn't calculated again for the mean values without four-phonon scattering and with one isotope of each element, but is held at 0.53 W/(m K).", "By the fitted force constants, the lowest optical mode at Γ is 83 cm⁻¹, with 73% of its kinetic energy on Mn (41% on Mn3 and 32% on Mn2) and 27% on Se (18% on Se1); and the lowest mode of the waves that double the cell, at the zone-boundary point q = (1, 0, 0) ≡ (0, 1, 0), is 59 cm⁻¹, moving the atoms mostly along b, with 57% of its kinetic energy on Mn (23% on Mn3 and 17% on Mn2) and 41% on Se (27% on Se2 and 13% on Se1). A mode can be low because its atoms are heavy, so these shares needn't show which atom is held most loosely.", "A separate calculation of its harmonic spectrum, by frozen waves, found no imaginary mode at its own wavevectors.", "The remaining notes are on the crystal's structure and ground state.", "In its magnetic order, a distortion shifts atoms by up to 0.02 Å, which is averaged out in the structure that is given.", "Without a U, the gap in r²SCAN of a compound with moments on an open d shell can be several times too narrow."]}, "run_times": {"this_property": ["Drawing of randomly displaced supercells: 3 s on 4 vCPUs (Intel Xeon).", "r²SCAN single point, 62 runs (spin-polarised): from 25 s (72 atoms, 4 k-points) to 3.8 min (120 atoms, 4 k-points) on 16 vCPUs, summing to 91 min.", "PBEsol+U single point (24 atoms, 18 k-points, spin-polarised): 27 s on 4 vCPUs (AMD EPYC).", "PBEsol+U single point (24 atoms, 90 k-points, spin-polarised): 21 s on 16 vCPUs (AMD EPYC).", "PBEsol+U relaxation (24 atoms, 18 k-points, spin-polarised, 4 steps): 11 s on 16 vCPUs (AMD EPYC).", "PBEsol+U single point with band energies, 4 runs (24 atoms, 90 k-points, spin-polarised): from 28 s (bands at 15 k-points) to 58 s (bands at 81 k-points) on 16 vCPUs (AMD EPYC), summing to 2.9 min.", "PBEsol+U DFPT permittivity and Born charges with their ground state (24 atoms, 32 k-points, further k-points of its own for the field's response, spin-polarised): 4.9 min on 16 vCPUs (AMD EPYC).", "phono3py and FourPhonon, phonon Boltzmann transport with three-phonon scattering and randomly sampled four-phonon processes, after a fit of force constants to given forces (12 atoms, 810 three-phonon q-points): 6.5 min on 16 vCPUs (Intel Xeon).", "Together these used 28 vCPU-hours."]}}